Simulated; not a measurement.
{"formula": "LuAu2", "space_group": "I4/mmm", "property": "cell", "units": {"volume": "Å³ per atom", "a": "Å", "c": "Å"}, "notes": ["A calculated cell leaves out zero-point and thermal expansion, unless its method names them.", "The starting structure is a calculated one from the Materials Project, with 3 atoms in the primitive cell.", "A method without structure_from relaxed the crystal itself. Its time sums all of its runs on this crystal, with any search of magnetic orders. A method with structure_from starts from that ground state, whose runs its time leaves out, and so does one with relaxed_again_from, which then relaxes the crystal by its own method. Runs on elements and free atoms, which many crystals share, are mostly left out too. Machines differ, so like runs' times can differ severalfold. K-points are counted before symmetry."], "calculated": {"learned potentials": [{"method": "MACE-MPA-0 (a learned potential that was trained on PBE), at its own relaxed structure and not DFT's", "program": "UPET 0.3.1; MACE 0.3.16; ASE 3.30", "calculation": "a look by learned potentials", "values": {"volume": 20.18}, "vCPU_hours": 0.26, "longest_run": "The learned potentials MACE-MPA-0, PET-MAD, PET-OMat and PET-OMATPES, relaxation in each (8 atoms): 37 s on 4 vCPUs (AMD EPYC)", "time_is_shared_with": ["PET-MAD", "PET-OMATPES", "PET-OMat"]}, {"method": "PET-MAD (a learned potential that was trained on r²SCAN), at its own relaxed structure and not DFT's", "program": "UPET 0.3.1; MACE 0.3.16; ASE 3.30", "calculation": "a look by learned potentials", "values": {"volume": 19.67}, "vCPU_hours": 0.26, "longest_run": "The learned potentials MACE-MPA-0, PET-MAD, PET-OMat and PET-OMATPES, relaxation in each (8 atoms): 37 s on 4 vCPUs (AMD EPYC)", "time_is_shared_with": ["PET-OMATPES", "PET-OMat", "MACE-MPA-0"]}, {"method": "PET-OMat (a learned potential that was trained on PBE), at its own relaxed structure and not DFT's", "program": "UPET 0.3.1; MACE 0.3.16; ASE 3.30", "calculation": "a look by learned potentials", "values": {"volume": 20.07}, "vCPU_hours": 0.26, "longest_run": "The learned potentials MACE-MPA-0, PET-MAD, PET-OMat and PET-OMATPES, relaxation in each (8 atoms): 37 s on 4 vCPUs (AMD EPYC)", "time_is_shared_with": ["PET-MAD", "PET-OMATPES", "MACE-MPA-0"]}, {"method": "PET-OMATPES (a learned potential that was trained on r²SCAN), at its own relaxed structure and not DFT's", "program": "UPET 0.3.1; MACE 0.3.16; ASE 3.30", "calculation": "a look by learned potentials", "values": {"volume": 19.68}, "vCPU_hours": 0.26, "longest_run": "The learned potentials MACE-MPA-0, PET-MAD, PET-OMat and PET-OMATPES, relaxation in each (8 atoms): 37 s on 4 vCPUs (AMD EPYC)", "time_is_shared_with": ["PET-MAD", "PET-OMat", "MACE-MPA-0"]}], "the local density approximation": [{"method": "LDA", "program": "our DFT code", "values": {"volume": 18.68, "a": 3.578, "c": 8.753}, "vCPU_hours": 0.074, "longest_run": "Our DFT code, LDA relaxation (3 atoms, 4,000 k-points, 5 steps): 26 s on 4 vCPUs (Intel Xeon)"}], "GGAs": [{"method": "AM05", "program": "VASP 6.6.1", "values": {"volume": 19.29, "a": 3.614, "c": 8.858}}, {"method": "BLYP", "program": "our DFT code", "values": {"volume": 21.63, "a": 3.779, "c": 9.088}, "vCPU_hours": 0.053, "longest_run": "Our DFT code, BLYP relaxation (3 atoms, 3,888 k-points, 5 steps): 14 s on 4 vCPUs (AMD EPYC)"}, {"method": "PBE", "program": "VASP 6.6.1", "values": {"volume": 20.37, "a": 3.687, "c": 8.99}}, {"method": "PBE", "program": "our DFT code", "values": {"volume": 20.32, "a": 3.684, "c": 8.982}, "vCPU_hours": 0.072, "longest_run": "Our DFT code, PBE relaxation (3 atoms, 3,888 k-points, 5 steps): 27 s on 4 vCPUs (Intel Xeon)"}, {"method": "PBEsol", "program": "our DFT code", "values": {"volume": 19.27, "a": 3.616, "c": 8.843}, "vCPU_hours": 0.072, "longest_run": "Our DFT code, PBEsol relaxation (3 atoms, 3,888 k-points, 5 steps): 24 s on 4 vCPUs (Intel Xeon)"}, {"method": "PBEsol", "program": "VASP 6.6.1", "values": {"volume": 19.32, "a": 3.618, "c": 8.852}}, {"method": "revPBE", "program": "our DFT code", "values": {"volume": 20.78, "a": 3.713, "c": 9.043}, "vCPU_hours": 0.074, "longest_run": "Our DFT code, revPBE relaxation (3 atoms, 3,888 k-points, 4 steps): 25 s on 4 vCPUs (Intel Xeon)"}, {"method": "RPBE", "program": "our DFT code", "values": {"volume": 20.96, "a": 3.725, "c": 9.068}, "vCPU_hours": 0.068, "longest_run": "Our DFT code, RPBE relaxation (3 atoms, 3,888 k-points, 4 steps): 23 s on 4 vCPUs (Intel Xeon)"}], "GGAs with dispersion forces": [{"method": "BEEF-vdW", "program": "VASP 6.6.1", "values": {"volume": 20.89, "a": 3.713, "c": 9.09}}, {"method": "optB86b-vdW", "program": "VASP 6.6.1", "values": {"volume": 19.71, "a": 3.643, "c": 8.91}}, {"method": "optB88-vdW", "program": "VASP 6.6.1", "values": {"volume": 20.17, "a": 3.677, "c": 8.954}}, {"method": "PBE+D3", "program": "our DFT code", "values": {"volume": 19.51, "a": 3.627, "c": 8.897}, "vCPU_hours": 0.063, "longest_run": "Our DFT code, PBE+D3 relaxation (3 atoms, 3,888 k-points, 4 steps): 21 s on 4 vCPUs (Intel Xeon)"}, {"method": "rev-vdW-DF2", "program": "VASP 6.6.1", "values": {"volume": 19.81, "a": 3.651, "c": 8.917}}, {"method": "revPBE+D3", "program": "our DFT code", "values": {"volume": 19.24, "a": 3.605, "c": 8.879}, "vCPU_hours": 0.07, "longest_run": "Our DFT code, revPBE+D3 relaxation (3 atoms, 3,888 k-points, 4 steps): 21 s on 4 vCPUs (Intel Xeon)"}, {"method": "rVV10", "program": "VASP 6.6.1", "values": {"volume": 20.76, "a": 3.705, "c": 9.071}}, {"method": "vdW-DF-cx", "program": "VASP 6.6.1", "values": {"volume": 19.37, "a": 3.62, "c": 8.869}}, {"method": "vdW-DF2", "program": "VASP 6.6.1", "values": {"volume": 22.45, "a": 3.82, "c": 9.231}}, {"method": "vdW-DF3-opt2", "program": "VASP 6.6.1", "values": {"volume": 19.73, "a": 3.646, "c": 8.906}}], "meta-GGAs": [{"method": "LAK", "program": "VASP 6.6.1", "values": {"volume": 21.0, "a": 3.718, "c": 9.115}}, {"method": "MS2", "program": "VASP 6.6.1", "values": {"volume": 19.31, "a": 3.616, "c": 8.863}}, {"method": "OFR2", "program": "VASP 6.6.1", "values": {"volume": 19.38, "a": 3.625, "c": 8.85}}, {"method": "r²SCAN", "program": "our DFT code", "values": {"volume": 19.79, "a": 3.652, "c": 8.906}, "vCPU_hours": 0.11, "longest_run": "Our DFT code, r²SCAN single point with density of states (3 atoms, 3,087 k-points): 14 s on 4 vCPUs (AMD EPYC)"}, {"method": "r²SCAN", "program": "VASP 6.6.1", "values": {"volume": 19.85, "a": 3.655, "c": 8.914}}, {"method": "r²SCAN", "program": "ABINIT 10.8.3", "values": {"volume": 19.88, "a": 3.653, "c": 8.936}}, {"method": "r²SCAN+D3", "program": "our DFT code", "values": {"volume": 19.43, "a": 3.626, "c": 8.87}, "vCPU_hours": 0.093, "longest_run": "Our DFT code, r²SCAN+D3 single point with band energies (3 atoms, 864 k-points, bands at 336 k-points): 11 s on 4 vCPUs (Intel Xeon)"}, {"method": "r²SCAN+D4", "program": "our DFT code", "values": {"volume": 19.59, "a": 3.637, "c": 8.883}, "vCPU_hours": 0.08, "longest_run": "Our DFT code, r²SCAN+D4 single point with band energies (3 atoms, 864 k-points, bands at 336 k-points): 12 s on 4 vCPUs (Intel Xeon)"}, {"method": "r²SCAN+rVV10", "program": "our DFT code", "values": {"volume": 19.45, "a": 3.627, "c": 8.872}, "vCPU_hours": 0.1, "longest_run": "Our DFT code, r²SCAN+rVV10 single point with density of states (3 atoms, 3,087 k-points): 14 s on 4 vCPUs (Intel Xeon)"}, {"method": "SCAN", "program": "VASP 6.6.1", "values": {"volume": 19.28, "a": 3.623, "c": 8.814}}], "hybrid functionals": [{"method": "B3LYP", "program": "our DFT code", "values": {"volume": 21.09, "a": 3.732, "c": 9.082}, "vCPU_hours": 1.1, "longest_run": "Our DFT code, B3LYP relaxation (3 atoms, 432 k-points, 6 steps): 3.7 min on 16 vCPUs (Intel Xeon)"}, {"method": "HSE06", "program": "our DFT code", "values": {"volume": 20.04, "a": 3.66, "c": 8.979}, "vCPU_hours": 0.57, "longest_run": "Our DFT code, HSE06 relaxation (3 atoms, 432 k-points, 4 steps): 99 s on 16 vCPUs (AMD EPYC)"}, {"method": "HSE06", "program": "VASP 6.6.1", "values": {"volume": 20.1, "a": 3.671, "c": 8.948}}, {"method": "HSE06+D3", "program": "our DFT code", "values": {"volume": 18.96, "a": 3.585, "c": 8.853}, "vCPU_hours": 0.69, "longest_run": "Our DFT code, HSE06+D3 relaxation (3 atoms, 432 k-points, 5 steps): 2.2 min on 16 vCPUs (AMD EPYC)"}, {"method": "HSEsol", "program": "our DFT code", "values": {"volume": 19.36, "a": 3.616, "c": 8.881}, "vCPU_hours": 0.87, "longest_run": "Our DFT code, HSEsol relaxation (3 atoms, 432 k-points, 5 steps): 2.9 min on 16 vCPUs (Intel Xeon)"}, {"method": "PBE0", "program": "our DFT code", "values": {"volume": 20.04, "a": 3.657, "c": 8.989}, "vCPU_hours": 0.89, "longest_run": "Our DFT code, PBE0 relaxation (3 atoms, 432 k-points, 5 steps): 3.0 min on 16 vCPUs (Intel Xeon)"}, {"method": "r²SCAN0", "program": "our DFT code", "values": {"volume": 19.76, "a": 3.64, "c": 8.944}, "vCPU_hours": 0.48, "longest_run": "Our DFT code, r²SCAN0 relaxation (3 atoms, 432 k-points, 4 steps): 86 s on 16 vCPUs (AMD EPYC)"}, {"method": "r²SCANh", "program": "our DFT code", "values": {"volume": 19.78, "a": 3.644, "c": 8.938}, "vCPU_hours": 0.54, "longest_run": "Our DFT code, r²SCANh relaxation (3 atoms, 432 k-points, 4 steps): 98 s on 16 vCPUs (AMD EPYC)"}]}, "without_a_value": [{"methods": ["revTPSS in VASP"], "why": "Our set-up doesn't run it."}, {"methods": ["r²SCAN-L in VASP"], "why": "Our set-up doesn't run it."}]}